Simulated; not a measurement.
{"formula": "EuPd2Sn2", "space_group": "P4/nmm", "property": "orbital make-up of the electronic states", "method": {"name": "r²SCAN, with Löwdin's projections of the states", "program": "our DFT code", "known_error": "In our tests on 61 crystals, our DFT code and VASP agreed within 0.05 eV on a centre and 1 point on a share nine times in ten, but another choice of orbitals often changes a share by 10 to 60% of itself, and typically moves a centre by 0.1 eV, or by 0.3 for an early metal's d and 0.7 for a metal's p."}, "notes": ["Our DFT code projects the states on free atoms' orbitals, made orthogonal by Löwdin's method, and our own script averages over energy, so counts and shares are approximate.", "A shell's centre is the mean energy of the middle 80% of its filled states, over all its element's atoms, and its marks are the means around their 10% and 90% points. Its count includes its share of the bonds, so a formally empty shell has one too.", "Energies are from the Fermi level, and states are counted down to −12 eV, or −17 for Eu 5d, Sn 5s and Sn 5p. A shell may have gaps between its marks, so its centre is a mean and needn't be a level. Weight in a distant band can pull a mark far out, and the centre too.", "Densities of states are of both spins, and are converged to about 5%, except beside narrow peaks and in dips. Those at the Fermi level are averaged over about 0.1 eV, so beside a steep edge they take in its tail.", "The rest of the states lies in shells that aren't named, such as most elements' outer s, or in no orbital, as between the atoms. Most metals' empty p shells aren't projected on, so their neighbours' counts and shares take in part of that weight.", "The d shell of Eu is wide enough to take in part of the neighbours' states, so its weight in the filled states and at the Fermi level can be too high.", "These states are calculated without spin–orbit coupling, which would split Eu 4f and Sn 5p.", "The remaining notes are on the crystal's structure and ground state.", "r²SCAN puts Eu's filled 4f levels too high, which narrows the gap of a compound of divalent Eu or closes it, and its volume can be 5% too small.", "r²SCAN can choose the wrong magnetic order in a metal."], "caution": "The crystal's structure or ground state is in some doubt; see the notes after the results.", "values": {"filled_shells": {"Eu 5d": {"electrons_per_atom": 1.6, "centre_eV": -2.81, "lower_mark_eV": -8.1, "upper_mark_eV": -0.3}, "Eu 4f": {"electrons_per_atom": 6.8, "centre_eV": -0.31, "lower_mark_eV": -0.4, "upper_mark_eV": -0.2}, "Pd 4d": {"electrons_per_atom": 9.3, "centre_eV": -3.33, "lower_mark_eV": -4.5, "upper_mark_eV": -2.0}, "Sn 5s": {"electrons_per_atom": 1.3, "centre_eV": -7.67, "lower_mark_eV": -9.4, "upper_mark_eV": -2.4}, "Sn 5p": {"electrons_per_atom": 2.7, "centre_eV": -2.9, "lower_mark_eV": -5.5, "upper_mark_eV": -0.5}}, "states_at_the_fermi_level_per_eV_per_atom": 0.63, "mean_states_per_eV_per_atom_in_ranges_from_the_fermi_level": {"−1.5 to 0 eV": 1.42, "−0.3 to 0 eV": 2.56, "0 to 0.3 eV": 0.52, "0 to 1.5 eV": 0.42}, "shares_at_the_fermi_level_percent": {"Sn 5p": 31, "Eu 4f": 29, "Eu 5d": 16, "Pd 4d": 15, "Sn 5s": 3, "the rest": 5}, "states_at_the_fermi_level_per_eV_per_atom_of_its_element": {"Eu 5d": 0.51, "Eu 4f": 0.92, "Pd 4d": 0.24, "Sn 5s": 0.053, "Sn 5p": 0.48}}, "structure": {"origin_choice": 2, "cell": {"a": 4.589, "c": 10.77}, "sites": [["Eu", "2c", 0.25, 0.25, 0.2452], ["Pd", "2a", 0.75, 0.25, 0], ["Pd", "2c", 0.25, 0.25, 0.6314], ["Sn", "2b", 0.75, 0.25, 0.5], ["Sn", "2c", 0.25, 0.25, 0.8756]], "relaxed_in": "r²SCAN", "starting_structure": "a calculated one from the Materials Project"}, "ground_state": {"method": "r²SCAN", "program": "our DFT code", "energy_above_hull_meV_per_atom": 0, "magnetic_order": "antiferromagnetic"}, "notes_on_the_results": {"notes": ["Within 1.5 eV of the Fermi level the density of states, per eV and atom and averaged over about 0.1 eV, is highest (6.02) at −0.30 eV. It stays above half of that from −0.42 to −0.18 eV. Within 1.5 eV of the Fermi level it is lowest (0.31) at +1.35 eV.", "The remaining notes are on the crystal's structure and ground state.", "Spin–orbit coupling takes the ground state's density of states at the Fermi level from 0.63 to 0.83 per eV per atom. So large a change may come from a sharp peak, and is then unreliable."]}, "run_times": {"this_property": ["Our DFT code, r²SCAN single point with density of states (20 atoms, 144 k-points, 600-point k-mesh for the density of states, spin-polarised): 2.2 min on 16 vCPUs (AMD EPYC)."]}}